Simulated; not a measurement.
{"formula": "Sn2TaNbSe4", "space_group": "P-6m2", "property": "band gap", "method": {"name": "HSE06, without phonons or spin–orbit coupling, but for the values that name the coupling", "program": "dft", "known_error": "In our tests HSE06 closed several narrow gaps, of up to 0.3 eV, and an optical one of 0.75 eV. A zero can also be false where the real crystal has a lower symmetry."}, "notes": ["The calculation keeps the crystal's symmetry, so it could miss a gap that needs orbitals or charges to order, or atoms to pair."], "values": {"band_gap_eV": 0.0, "band_gap_with_spin_orbit_eV": 0.0}, "structure": {"cell": {"a": 3.448, "c": 18.4}, "sites": [["Sn", "2g", 0, 0, 0.2515], ["Ta", "1c", "1/3", "2/3", 0], ["Nb", "1f", "2/3", "1/3", 0.5], ["Se", "2g", 0, 0, 0.0899], ["Se", "2g", 0, 0, 0.4098]], "relaxed_in": "r²SCAN", "starting_structure": "a calculated one from the Open Quantum Materials Database"}, "ground_state": {"method": "r²SCAN", "program": "dft", "energy_above_hull_meV_per_atom": 26, "band_gap_eV": 0.0, "band_gap_with_spin_orbit_eV": 0.0, "magnetic_order": "none"}, "notes_on_the_results": {"notes": ["When HSE06 is made self-consistent with spin–orbit coupling, there is still no gap."]}, "run_times": {"this_property": ["HSE06 single point with band energies (8 atoms, 128 k-points, bands at 7 k-points): 2.0 min on 16 vCPUs (AMD EPYC).", "HSE06 single point (8 atoms, 128 k-points): 54 s on 16 vCPUs (AMD EPYC).", "r²SCAN+SOC single point with band energies (8 atoms, 200 k-points, with a search for the band edges over many further k-points): 23 s on 16 vCPUs (AMD EPYC).", "HSE06+SOC single point with band energies (8 atoms, 128 k-points, bands at 1 k-point): 4.6 min on 32 vCPUs (AMD EPYC).", "Together these used 3.3 vCPU-hours."]}}